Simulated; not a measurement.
{"title": "A matched pair for the selective deposition of Mo: MoCp₂H₂, with no inhibitor, on Mo(110) and on HfO₂", "precursor": "MoCp₂H₂ [bis(cyclopentadienyl)dihydridomolybdenum]", "co-reactant": "H₂ [hydrogen]", "series": ["Selective deposition: each precursor, with no inhibitor, on two surfaces. The first is bare Mo(110), and the second is amorphous HfO₂ with 6.7 OH per nm²", "Selective deposition: MoCp₂H₂ [bis(cyclopentadienyl)dihydridomolybdenum], with no inhibitor, on two surfaces. The first is bare Mo(110), and the second is each member in turn"], "method": "Plane-wave PAW DFT, on periodic slabs. Learned potentials quenched any glass and proposed the poses and paths, and r²SCAN+rVV10 refined the lowest, so it gives the structures, bond lengths and charges. The other functionals' energies are single points on those structures, with hybrids only where the slab has a gap. A lower pose or path may exist, and only a few sorts of first reaction were searched.", "known_errors": "Such calculations failed our test of whether they predict a measured selectivity. A kinetic rule, which we fixed beforehand, turned their energies into a call of growth on one surface, on the other, or with no selectivity. It was right for 22 of 50 published cases (44%), where always saying “no selectivity” is right for 25. Of the 25 selective cases it got 6 and had 3 backwards, and it called 9 of the other 25 selective. Where all the functionals agreed it was right for 19 of 38. On 24 further cases it got 11, as does that same guess. This tests the slabs, the energies and that rule together, and says nothing of any one energy's accuracy. The simpler comparisons of rates that are given here weren't tested themselves, and neither they nor the methods' agreement should be read as a forecast of whether or where a film grows. Each surface is one small, ideal patch, which is taken to stay as it is. A rate is that of the most reactive site that was found, however scarce, so a face with few such sites can seem as reactive as one with many. Steps, grain boundaries, dirt, later reactions, the precursor's decomposition in the gas and the growth of nuclei are left out, so a ratio of first steps' rates isn't a film's selectivity. This method's transition states missed our check against measurements: r²SCAN+rVV10 put 18 of 19, mostly of small molecules on silicon and metals, lower against the gas than experiments do, and was off by 0.38 eV on average (76% of their mean size, or 3.7 decades in a rate at 250 °C), and rev-vdW-DF2 by 0.30 eV (59%). A second check judged r²SCAN+rVV10's mean errors by pass marks that we fixed beforehand. Its measurements are mostly of small molecules, and its desorptions mostly of weakly bound ones, near 200 K. The 55 free-energy barriers to desorption from metals were 22% off, mostly too high, which passes, but is no better than guessing one value for all (rev-vdW-DF2 was 30% off, mostly too low, and misses). Without Au and Ag r²SCAN+rVV10's error is 32%, which would miss. The 31 on bare oxides and graphite were 18% off, which passes (rev-vdW-DF2 was 29% off, and misses). The 20 prefactors of desorption were 1.5 decades off, mostly too high, which only just passes, but is no better than guessing one value for all. The 16 free-energy barriers to a first reaction on metals were 26% off, mostly too low, which misses (rev-vdW-DF2 was 26% off, mostly too low, and misses). The 14 free-energy barriers to a layer's decomposition on metals were 51% off, mostly too high, which misses, and is no better than guessing one value for all (rev-vdW-DF2 was 50% off, and misses). The worst was four times too high, in a perfect layer that left its fragments no free site, and 3 more layers gave no value. The 10 chances that a precursor reacts at a collision were 4.2 decades off, too high in 8, which misses, and is no better than guessing one value for all (rev-vdW-DF2 was 4.0 decades off, too high in 8, and misses). About half of those references are our estimates from the dose that saturates a face, whereas the calculation is for its best site. The 12 chances that H₂ or CH₄ reacts at a collision with a metal were 1.6 decades off, too high in 12, which passes (rev-vdW-DF2 was 1.0 decades off, too high in 10, and passes). The 43 full layers' densities were 27% off, which misses. On metals the outcome was right for 42 of 43 molecules that react on heating, and 18 of 27 that leave whole, which misses. Another 5 of its slowest cases hadn't ended. No rate was checked for a precursor of Mo, Ru or Hf, on a native oxide, or for any precursor on a layer.", "definitions": "Energies are electronic ones, in eV, with no zero-point term. A binding energy, a top and a reaction energy count from the surface and the molecule apart, and are negative where they lie lower. A reaction's top is its highest saddle, or what stands in for one, and its products may lie higher still. Its barrier is that top above the whole molecule's bound state, as it's given. No barrier was searched between that state and the gas or a path's start, so the desorption barrier is taken as the binding's size. A reaction's values are those of the site where its path was followed, and its product may lie lower at another. A table of the fastest reaction's rates takes each method's own fastest at each temperature. A star marks what is bound to the surface, and ·H a molecule or ligand that has taken up a hydrogen.", "rates": {"about": "Rates are by transition-state theory, from each named method's energies on r²SCAN+rVV10's structures, with a value for each temperature. The spread is the range of the methods' logarithms. rev-vdW-DF2 and optB88-vdW are close kin, so their agreement shows little. Gases are ideal, with their translation, rigid rotation, symmetry number and spin. Calculated vibrations are r²SCAN+rVV10's harmonic ones, of the whole molecule and of the surface's light atoms that it engages. A small imaginary one counts as real, and any under 50 cm⁻¹ is raised to that. Estimated vibrations come from a rule of ours, which turns a gas's rigid motions into soft vibrations and is fitted to calculated ones, so their prefactors are only typical ones. On 919 calculated states, most of them outside that fit, it misses the free energy's thermal part by 12% on average (about 13-fold in a rate at 280 °C), and by far more with bulky ligands, so it's shifted to match a like calculated state where there is one. Where H₂ meets a precursor's fragment, the estimate for a top or an added product is instead the median of the like calculated ones, which misses those by 7% on average. Every site is taken to cover 0.2 nm², to match the calculated one, to ignore its neighbours and to trap each molecule that strikes it while it's empty. Desorption follows from that by detailed balance. “At once” marks a constant over kT/h, about 10¹³ s⁻¹, where this theory fails and no spread is given. A reaction's rate is how fast an unreacted site is converted for good, if that were its only reaction. A product can fall back until its by-product leaves, or until a further step uses it up, which is assumed to take a second. Only the time that a site spends unreacted is counted, so a rate can exceed that step's. An H atom that splits off an arriving molecule on a metal is assumed not to return. The rate includes the wait for a molecule, so it can't exceed the collisions, and methods that all reach that limit may still differ on the barrier. Tunnelling, other conformers and a weakly bound molecule's free gliding are left out, so the spread isn't the whole error. These are single steps on an ideal face, and not rates of growth.", "celsius": [150, 250, 350], "pressures_Pa": {"precursor": 10, "co-reactant": 100}}, "surfaces": {"Mo(110)": {"is": "bare Mo(110)", "work_function_eV": {"r²SCAN+rVV10": 4.74}}, "HfO₂": {"is": "amorphous HfO₂ with 6.7 OH per nm²", "note": "This is one patch of 1.2 nm² of one glass, whose sites differ from each other and from other patches'.", "slab's_band_edges_from_the_vacuum_eV": {"r²SCAN+rVV10": {"highest_filled": -5.69, "lowest_empty": -1.4}, "HSE06-D3(BJ)": {"highest_filled": -6.39, "lowest_empty": -1.07}}}}, "precursor_on_the_clean_surfaces": {"Mo(110)": {"cell": "1.12 nm², 64 atoms before the gas, 3×3 k-points and 510 eV", "doubts": ["Some of these results are doubtful; see the notes after them."], "whole_molecule": {"held_by": "4 bonds between its Mo and the face's Mo, 7 bonds between its C and the face's Mo and 2 bonds between its H and the face's Mo", "shortest_distances_Å": {"its Mo to the face's Mo": 2.64, "its C to the face's Mo": 2.18, "its H to the face's Mo": 1.93}, "its_most_stretched_bond": "Mo–C, by 85%", "bader_charge_of_the_bound_molecule_e": -1.65, "binding_energy_eV": {"r²SCAN+rVV10": -3.6, "rev-vdW-DF2": -3.22, "optB88-vdW": -3.04, "spread": "0.56 eV (16%)"}, "vibrations": "calculated", "desorption": {"log10_prefactor_per_second_at_250_C": 18.3, "log10_rate_constant_per_second": {"r²SCAN+rVV10": [-25.8, -17.3, -11.6], "rev-vdW-DF2": [-21.2, -13.6, -8.5], "optB88-vdW": [-19.2, -12.0, -7.1], "spread": [6.6, 5.3, 4.5]}}}, "fastest_reaction_by_r²SCAN+rVV10_at_250_C": {"equation": "MoCp₂H₂ → MoH(C₅H₅)₂* + H*", "doubts": ["Some of these results are doubtful; see the notes after them."], "sort": "scission of its Mo–H bond", "lengths_at_its_top_Å": {"Mo–H, parting": 1.85}, "bader_charge_of_the_gas's_atoms_at_its_end_e": -1.76, "top_eV": {"r²SCAN+rVV10": -3.27, "rev-vdW-DF2": -2.91, "optB88-vdW": -2.75, "spread": "0.52 eV (16%)"}, "reaction_energy_eV": {"r²SCAN+rVV10": -4.38, "rev-vdW-DF2": -3.92, "optB88-vdW": -3.73, "spread": "0.65 eV (15%)"}, "vibrations": "calculated", "log10_prefactor_per_second_at_250_C": 12.9, "notes_on_the_results": {"doubts": ["Another proposed path, which might be lower, came to nothing in DFT.", "Its saddle is very loose, or another motion's."]}}, "log10_rate_of_the_fastest_reaction_per_site_per_second": {"r²SCAN+rVV10": [4.2, 4.2, 4.1], "rev-vdW-DF2": [4.2, 4.2, 4.1], "optB88-vdW": [4.2, 4.2, 4.1], "spread": [0.0, 0.0, 0.0]}, "other_reactions": [{"equation": "MoCp₂H₂ → C₁₀H₁₁Mo* + H*, by C–H scission", "r²SCAN+rVV10": {"top_eV": -3.1, "reaction_energy_eV": -3.77}}], "notes_on_the_results": {"doubts": ["The bound molecule has a bond far longer than in the gas (Mo–C, by 85%), so it's only loosely called whole. Its binding, and the barriers that count from it, are those of a molecule that has already opened or partly come apart."]}}, "HfO₂": {"cell": "1.19 nm², 105 atoms before the gas, 1×1 k-points and 540 eV", "whole_molecule": {"held_by": "no bond or hydrogen bond, going by distances", "shortest_distances_Å": {"its H to the face's Hf": 2.48}, "bader_charge_of_the_bound_molecule_e": 0.03, "binding_energy_eV": {"r²SCAN+rVV10": -1.35, "rev-vdW-DF2": -1.09, "optB88-vdW": -1.42, "HSE06-D3(BJ)": -1.61, "ωB97M-V": -1.53, "spread": "0.52 eV (39%)"}, "vibrations": "calculated", "desorption": {"log10_prefactor_per_second_at_250_C": 17.5, "log10_rate_constant_per_second": {"r²SCAN+rVV10": [2.7, 5.5, 7.4], "rev-vdW-DF2": [5.7, 8.0, 9.5], "optB88-vdW": [1.8, 4.8, 6.9], "HSE06-D3(BJ)": [-0.5, 3.0, 5.3], "ωB97M-V": [0.5, 3.8, 6.0], "spread": [6.2, 5.0, 4.2]}}}, "fastest_reaction_by_r²SCAN+rVV10_at_250_C": {"equation": "O–H* + MoCp₂H₂ → O–MoH(C₅H₅)₂* + H₂", "sort": "exchange of its H with the face's O–H", "lengths_at_its_top_Å": {"O–H, parting": 1.97, "Mo–H, parting": 2.51, "H–H, forming": 0.77, "Mo–O, forming": 3.05}, "top_eV": {"r²SCAN+rVV10": 0.88, "rev-vdW-DF2": 0.94, "optB88-vdW": 0.6, "HSE06-D3(BJ)": 0.79, "ωB97M-V": 0.87, "spread": "0.34 eV (39%)"}, "reaction_energy_with_the_by_product_in_the_gas_eV": {"r²SCAN+rVV10": -0.04, "rev-vdW-DF2": 0.03, "optB88-vdW": -0.31, "HSE06-D3(BJ)": -0.1, "ωB97M-V": -0.09, "spread": "0.34 eV"}, "the_same_with_the_product_settled_to_a_lower_form_which_the_rates_do_not_use_eV": {"r²SCAN+rVV10": -0.22, "rev-vdW-DF2": -0.14, "optB88-vdW": -0.49, "HSE06-D3(BJ)": -0.26, "ωB97M-V": -0.25, "spread": "0.35 eV (159%)"}, "desorption_barrier_of_the_by_product_eV": {"r²SCAN+rVV10": 0.05, "rev-vdW-DF2": 0.04, "optB88-vdW": 0.07, "HSE06-D3(BJ)": 0.07, "ωB97M-V": 0.06, "spread": "0.03 eV"}, "vibrations": "calculated and estimated", "log10_prefactor_per_second_at_250_C": 13.5}, "log10_rate_of_the_fastest_reaction_per_site_per_second": {"r²SCAN+rVV10": [-12.2, -8.6, -7.2], "rev-vdW-DF2": [-11.3, -9.2, -7.7], "optB88-vdW": [-9.7, -6.0, -4.9], "HSE06-D3(BJ)": [-14.3, -9.0, -6.5], "ωB97M-V": [-14.3, -9.1, -7.2], "spread": [4.6, 3.2, 2.8]}, "other_reactions": [{"equation": "O–H* + MoCp₂H₂ → O–MoH₂(C₅H₅)* + CpH", "doubts": ["Its rate, and any one energy for its whole equation, let the by-product leave as the product takes its settled form, which has more bonds to the face. No barrier to that was searched for, so the rate is an upper limit."], "r²SCAN+rVV10": {"top_eV": 0.72, "reaction_energy_with_the_by_product_in_the_gas_eV": 0.6}}, {"equation": "MoCp₂H₂ → MoH(C₅H₅)₂* + H*", "doubts": ["Some of these results are doubtful; see the notes after them."], "r²SCAN+rVV10": {"top_eV": 1.15, "reaction_energy_eV": 0.18}, "notes_on_the_results": {"doubts": ["Its top is a constrained structure, and no saddle.", "At 250 °C its product mostly falls back."]}}]}}, "co_reactant_on_the_clean_surface": {"Mo(110)": {"cell": "1.12 nm², 64 atoms before the gas, 3×3 k-points and 510 eV", "whole_molecule": {"held_by": "2 bonds between its H and the face's Mo", "shortest_distances_Å": {"its H to the face's Mo": 1.88}, "its_most_stretched_bond": "H–H, by 17%", "bader_charge_of_the_bound_molecule_e": -0.17, "binding_energy_eV": {"r²SCAN+rVV10": -0.5, "rev-vdW-DF2": -0.4, "optB88-vdW": -0.35, "spread": "0.15 eV (30%)"}, "vibrations": "calculated", "desorption": {"log10_prefactor_per_second_at_250_C": 14.5, "log10_rate_constant_per_second": {"r²SCAN+rVV10": [9.2, 10.2, 10.9], "rev-vdW-DF2": [10.3, 11.1, 11.7], "optB88-vdW": [10.9, 11.6, 12.1], "spread": [1.7, 1.4, 1.2]}}}, "fastest_reaction_by_r²SCAN+rVV10_at_250_C": {"equation": "H₂ → H* + H*", "sort": "scission of its H–H bond", "lengths_at_its_top_Å": {"H–H, parting": 1.06}, "bader_charge_of_the_gas's_atoms_at_its_end_e": -0.98, "barrier_eV": {"r²SCAN+rVV10": 0.05, "rev-vdW-DF2": 0.07, "optB88-vdW": 0.08, "spread": "0.03 eV"}, "top_eV": {"r²SCAN+rVV10": -0.45, "rev-vdW-DF2": -0.34, "optB88-vdW": -0.27, "spread": "0.18 eV (40%)"}, "reaction_energy_eV": {"r²SCAN+rVV10": -1.62, "rev-vdW-DF2": -1.41, "optB88-vdW": -1.33, "spread": "0.29 eV (18%)"}, "vibrations": "calculated"}, "log10_rate_of_the_fastest_reaction_per_site_per_second": {"r²SCAN+rVV10": [6.3, 6.2, 6.2], "rev-vdW-DF2": [6.3, 6.2, 6.1], "optB88-vdW": [6.2, 6.2, 6.1], "spread": [0.1, 0.0, 0.1]}}}, "co_reactant_on_what_the_precursor_leaves_at_250_C": {"HfO₂": {"the_fragment": "It's the product of O–H* + MoCp₂H₂ → O–MoH(C₅H₅)₂* + H₂. The fragment is taken as given. By r²SCAN+rVV10 at 250 °C and 10 Pa it forms at 10^-8.6 s⁻¹ for each site. An atom that is called the face's may be the fragment's.", "cell": "1.19 nm², 126 atoms before the gas, 1×1 k-points and 540 eV", "whole_molecule": {"held_by": "no bond or hydrogen bond, going by distances", "shortest_distances_Å": {"its H to the face's O": 2.45}, "bader_charge_of_the_bound_molecule_e": -0.01, "binding_energy_eV": {"r²SCAN+rVV10": -0.12, "rev-vdW-DF2": -0.11, "optB88-vdW": -0.14, "HSE06-D3(BJ)": -0.15, "ωB97M-V": -0.14, "spread": "0.04 eV (33%)"}, "vibrations": "calculated", "desorption": {"log10_rate_constant_per_second": {"r²SCAN+rVV10": ["at once", "at once", "at once"], "rev-vdW-DF2": ["at once", "at once", "at once"], "optB88-vdW": [12.7, 12.8, 12.9], "HSE06-D3(BJ)": [12.7, 12.8, 12.9], "ωB97M-V": [12.8, 12.9, 13.0]}}}, "fastest_reaction_by_r²SCAN+rVV10_at_250_C": {"equation": "MoH(C₅H₅)₂* + H₂ → MoH₂(C₅H₅)₂* + H*, with that H on an atom that held the fragment", "doubts": ["Some of these results are doubtful; see the notes after them."], "sort": "scission of its H–H bond across the fragment's bond to the face", "lengths_at_its_top_Å": {"H–H, parting": 0.75, "H–O, forming": 2.52, "Mo–H, forming": 2.99}, "bader_charge_of_the_gas's_atoms_at_its_end_e": 0.29, "barrier_eV": {"r²SCAN+rVV10": 1.19, "rev-vdW-DF2": 1.19, "optB88-vdW": 1.17, "HSE06-D3(BJ)": 1.15, "ωB97M-V": 1.16, "spread": "0.04 eV (3%)"}, "top_eV": {"r²SCAN+rVV10": 1.07, "rev-vdW-DF2": 1.07, "optB88-vdW": 1.02, "HSE06-D3(BJ)": 1.01, "ωB97M-V": 1.02, "spread": "0.06 eV (6%)"}, "reaction_energy_eV": {"rev-vdW-DF2": -0.93, "optB88-vdW": -0.88, "HSE06-D3(BJ)": -1.32, "ωB97M-V": -1.16}, "vibrations": "calculated", "log10_prefactor_per_second_at_250_C": 12.5, "notes_on_the_results": {"doubts": ["At its path's end the fragment's metal has lost its last bond to the face, which the equation doesn't show.", "Its saddle is very loose, or another motion's."]}}, "log10_rate_of_the_fastest_reaction_per_site_per_second": {"r²SCAN+rVV10": [-8.4, -5.8, -4.1], "rev-vdW-DF2": [-8.4, -5.8, -4.1], "optB88-vdW": [-7.9, -5.4, -4.0], "HSE06-D3(BJ)": [-7.7, -5.2, -3.5], "ωB97M-V": [-7.9, -5.4, -3.7], "spread": [0.7, 0.6, 0.6]}, "other_reactions": [{"equation": "MoH(C₅H₅)₂* + H₂ → MoH₂(C₅H₅)* + CpH", "doubts": ["Some of these results are doubtful; see the notes after them."], "r²SCAN+rVV10": {"top_eV": 1.74, "reaction_energy_with_the_by_product_in_the_gas_eV": 1.45, "the_same_with_the_product_settled_to_a_lower_form_which_the_rates_do_not_use_eV": 0.86}, "notes_on_the_results": {"doubts": ["Another proposed path, which might be lower, came to nothing in DFT."]}}]}}, "comparison": {"about": "These are calculated steps on ideal slabs, and no forecast of whether or where a film grows, even where the methods agree. A rule that we built on such steps called 22 of 50 published cases of selective deposition rightly (44%), where always saying “no selectivity” gets 25. What follows comes from the same states as the rates above. The precursor's uptake is how often an empty site gains it for at least a second. Where the bound molecule stays that long, every collision is assumed to count, less any that a calculated saddle before that state turns back. Otherwise it's the collisions times the chance of its likeliest reaction that leaves its central atom there. It has a range where a product can fall back or carry that atom off, or where the whole molecule, if it ignored its neighbours, would fill most sites but leaves within a second, as the further step that uses that state up takes a second or no time. Where r²SCAN+rVV10 has a by-product leave within that second, its calculated exit is the further step, and gives no range.", "log10_of_the_precursor's_uptake_on_Mo(110)_over_that_on_HfO₂": {"r²SCAN+rVV10": ["0.0 to 14.9", 12.8, 11.4], "rev-vdW-DF2": [15.5, 13.3, 11.8], "optB88-vdW": ["0.0 to 11.5", 10.1, 9.1], "spread": [15.5, 3.2, 2.7]}, "at_250_C": "By r²SCAN+rVV10, on Mo(110) the precursor binds by 3.6 eV and stays, and is assumed to be taken up at every collision, which is an upper limit, as any barrier on its way in is left out. On Mo(110) its bound state already has a bond far longer than in the gas, and so is partly reacted. On HfO₂ the precursor is taken up by reacting (O–H* + MoCp₂H₂ → O–MoH(C₅H₅)₂* + H₂), at about 10^-9 s⁻¹. Its calculated uptake is at least tenfold faster on Mo(110) by all 3 methods."}, "run_times": {"about": "Measured hours of all the calculations that this pair draws on, most of which other records share. A card is a GPU.", "programs": ["dft", "dft", "PET-MAD-S 1.6.0", "simple-dftd3 1.7"], "r²SCAN+rVV10": {"core_hours": 1183.94}, "rev-vdW-DF2": {"core_hours": 73.51}, "optB88-vdW": {"core_hours": 48.25}, "HSE06-D3(BJ)": {"core_hours": 106.03, "card_hours": 0.01}, "ωB97M-V": {"core_hours": 738.27, "card_hours": 0.02}, "searches, and other runs": {"core_hours": 324.16, "card_hours": 0.2}}}